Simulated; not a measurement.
{"formula": "La3PtSn3", "space_group": "C2/m", "property": "Mössbauer parameters", "of": {"nucleus": "119Sn"}, "method": {"name": "r²SCAN", "program": "dft", "known_error": "In our tests its isomer shifts missed 27 measured ones by 0.12 mm/s on average, and its splittings were typically a quarter off, and too large for tin(II)."}, "notes": ["The parameters are for atoms at rest. Velocities are for the γ ray of 23.87 keV. The splitting has the sign of eQVzz, for the excited level's tabulated quadrupole moment Q of −132 mb (Stone, IAEA, INDC(NDS)-0833, 2021). A site's number counts its element's sites in the structure's order.", "The hyperfine field rests on the calculated magnetic order, leaves out its orbital and dipolar parts, and isn't given as a value. At Sb in Pd₂MnSb it was 15% too large (Phys. Rev. C 13, OSTI 7362589).", "The isomer shift is against CaSnO₃ or SnO₂, from the density at the nucleus by a straight line that is fitted to the measured shifts of 27 sites. How well it ranks similar crystals hasn't been tested.", "Spin–orbit coupling is left out, which can move the gradients at and beside Pt and Sn. In our tests it moved some heavy elements' by next to nothing, and Bi's in Bi₂Se₃ by over half.", "The gradients are those of the magnetic state, whose order, uneven filling of the orbitals or slight distortion can give a site a gradient or an asymmetry that the structure's symmetry forbids.", "The remaining notes are on the crystal's structure and ground state.", "r²SCAN can give a metal moments that are too large, or that the real one lacks, and can choose the wrong order."], "caution": "The crystal's structure or ground state is in some doubt; see the notes after the results.", "structure": {"cell": {"a": 11.638, "b": 4.731, "c": 15.678, "beta": 110.66}, "sites": [["La", "4i", 0.0306, 0, 0.3842], ["La", "4i", 0.1, 0, 0.9234], ["La", "4i", 0.2468, 0, 0.2401], ["Pt", "4i", 0.2439, 0, 0.6144], ["Sn", "4i", 0.3513, 0, 0.4673], ["Sn", "4i", 0.3796, 0, 0.9221], ["Sn", "4i", 0.4628, 0, 0.7629]], "relaxed_in": "r²SCAN", "starting_structure": "a calculated one from the Alexandria database"}, "values": {"sites": {"Sn1": {"isomer_shift_mm_per_s": 1.88, "quadrupole_splitting_mm_per_s": -1.64, "Vzz_1e21_V_per_m2": 19.5, "asymmetry": 0.3, "Vzz_axis": "along a", "contact_hyperfine_field_T": null}, "Sn2": {"isomer_shift_mm_per_s": 1.97, "quadrupole_splitting_mm_per_s": 1.36, "Vzz_1e21_V_per_m2": -15.8, "asymmetry": 0.5, "Vzz_axis": "along b", "contact_hyperfine_field_T": null}, "Sn3": {"isomer_shift_mm_per_s": 1.87, "quadrupole_splitting_mm_per_s": -1.39, "Vzz_1e21_V_per_m2": 16.4, "asymmetry": 0.37, "Vzz_axis": "at 64° to its shortest bond (to Pt)", "contact_hyperfine_field_T": null}}, "mean_isomer_shift_mm_per_s": 1.91}, "ground_state": {"method": "r²SCAN", "program": "dft", "energy_above_hull_meV_per_atom": 19, "magnetic_order": "ferromagnetic", "kind_of_order_is_decided_in_this_method": false}, "notes_on_the_results": {"notes": ["At Sn1 the calculation gives a contact hyperfine field of zero.", "At Sn2 the calculation gives a contact hyperfine field of −9.0 T, counted as positive along the crystal's net spin moment.", "At Sn3 the calculation gives a contact hyperfine field of −1.4 T, counted as positive along the crystal's net spin moment.", "By Löwdin's projections, Sn1's valence shell holds 1.41 s and 2.89 p electrons, of which the p orbital along the axis of Vzz holds 0.82 electrons, and the two across it 1.03 each on average; Sn2's valence shell holds 1.37 s and 2.94 p electrons, of which the p orbital along the axis of Vzz holds 1.12 electrons, and the two across it 0.91 each on average; Sn3's valence shell holds 1.37 s and 3.04 p electrons, of which the p orbital along the axis of Vzz holds 0.86 electrons, and the two across it 1.09 each on average. These counts move charge from anions to cations, so they compare only between sites with like neighbours, and to about 0.03 electron. In our tests such counts followed large changes of a gradient, but not always those of about 10%. In a few test crystals an s electron was worth about +3.6 mm/s of shift, and a p electron −0.4.", "The remaining notes are on the crystal's structure and ground state.", "The magnetic order is undecided, since the lowest states are too close to rank with confidence."]}, "run_times": {"this_property": ["r²SCAN single point with electric field gradients, 2 runs (14 atoms, spin-polarised): 94 s (288 k-points) and 2.9 min (540 k-points) on 16 vCPUs (AMD EPYC).", "r²SCAN single point (14 atoms, 300 k-points, spin-polarised): 2.6 min on 16 vCPUs (AMD EPYC).", "Together these used 1.9 vCPU-hours."]}}